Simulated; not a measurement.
{"film": "amorphous In–Zn oxide (In:Zn = 1:2)", "defect": "none", "method": "Plane-wave PAW DFT in VASP 6.6.1, with the potentials In_d, Ga_d_GW, Zn, O and H, at 450 eV, in a periodic amorphous cell of about 72 metal atoms, made self-consistent at the one k-point (¼, ¼, ¼). Each run begins with a rough one in PBEsol, which in a charged cell gives a BRMIX warning, as it starts from neutral atoms. Every run is a single point at a structure that r²SCAN relaxed in our DFT code, in a cell that a learned potential had quenched. r²SCAN and LAK are meta-GGAs, and HSE06 is a screened hybrid. A shift is a core electron's binding energy, as XPS sees it, less its element's mean in the perfect cell. An initial-state shift has no hole, and is that of the depth of r²SCAN's 1s level, for the metals too. A shift with the hole comes from the cost in total energy of taking an electron from one atom's O 1s, In 3d, Ga 2p or Zn 2p shell and out of the cell, while the valence electrons relax, without spin, and the atoms and the other core electrons are held. That cost less the 1s level's depth is set against its mean over eight O, or two atoms of that metal, drawn at random from the perfect cell, and the difference is added to the initial-state shift. So a cell's drawn atoms of one element have the same mean shift in every method, and the methods' agreement on the metals is partly by construction. The crystals were relaxed in r²SCAN in VASP, and then run likewise. In, Ga and Zn count as bonded to O within 2.65, 2.35 and 2.5 Å, and to H within 2.45, 2.2 and 2.25, and H to O within 1.3.", "film's_making": "The film is modelled by 7 cubic, periodic and stoichiometric cells of 156 atoms, with no surface and no hydrogen of their own. A learned potential cooled each from a melt, at 10 K/ps from 1,900 to 700 K, at no pressure. 1 more of this film's cells was dropped for beginning to crystallise. r²SCAN relaxed the cells to zero pressure, though a cube keeps a shear stress of about 1 GPa, and aged them: it put a vacancy (neutral, and +2) or a proton at each O, or a hydride beside each metal atom, relaxed, undid that and relaxed again, and kept any form that was over 0.04 eV lower with no O–O or metal–metal bond. A wider search can still find lower ones. A sputtered or ALD film isn't made so, and its structure may differ.", "known_errors": "An initial-state shift can have the wrong sign beside a defect: in our first 450 or so defects, r²SCAN's hole added 0.4 to 1.0 eV at a hydroxyl, and took 0.3 to 1.0 eV from a metal with trapped electrons, 0.2 ± 0.1 from a hydride's metal and 0.1 ± 0.2 from an O beside a vacancy. Beside a charged defect that was alone, with no free carriers, the shifts would be roughly 0.2 eV higher for each positive charge and lower for each negative one, which can be 100% of them, and that isn't added. The few drawn atoms leave the zero of the shifts with a hole unsure by about 0.04 eV, or 8% of a shift of 0.5 eV. In five defects' cells, a cutoff of 600 eV or four k-points moved r²SCAN's shifts by at most 0.01 eV, or 2% of their mean size. Between gases, such shifts were within about 5% of those of PySCF with all electrons, though each metal had only two or three gases. No larger cell was tried, and no second code has repeated a film.", "lab_check": "Against hydroxyls' measured O 1s shifts in eight crystalline hydroxides and oxyhydroxides, r²SCAN's were 14% (0.16 eV) off on average, mostly too small, which passes our bar of 25%. LAK's and HSE06's were 12% off. In amorphous InGaZnO₄, ZnGa₂O₄ and ZnAl₂O₄, seven separations of O 1s from a metal's line, less the same in that metal's own oxide, were 92% (0.23 eV) off in r²SCAN, which misses that bar, though the sources themselves scatter by 0.1 to 0.3 eV. The shifts of metal–metal bonds in GaSe and InSe had the right sign and were 33% too small, but are too few for a test. No shift at a vacancy or a hydride was checked.", "summary_of": "XPS shifts", "density_g/cm³": 6.17, "cells": 7, "the In 3d shift of an atom drawn at random, with the hole, in eV": {"values": 14, "mean": {"r²SCAN": 0.02, "LAK": 0.02, "HSE06": 0.02}, "standard_deviation": {"r²SCAN": 0.27, "LAK": 0.27, "HSE06": 0.28}, "least": {"r²SCAN": -0.48, "LAK": -0.5, "HSE06": -0.49}, "most": {"r²SCAN": 0.54, "LAK": 0.54, "HSE06": 0.55}, "mean_by_the_atom's_neighbours,_or_for_a_hydroxyl's_H_by_its_O's": {"5 O (9 values)": {"r²SCAN": 0.13, "LAK": 0.13, "HSE06": 0.13}, "6 O (5 values)": {"r²SCAN": -0.18, "LAK": -0.18, "HSE06": -0.18}}}, "the O 1s shift of an atom drawn at random, with the hole, in eV": {"values": 56, "mean": {"r²SCAN": -0.01, "LAK": -0.01, "HSE06": -0.01}, "standard_deviation": {"r²SCAN": 0.28, "LAK": 0.28, "HSE06": 0.29}, "least": {"r²SCAN": -0.84, "LAK": -0.86, "HSE06": -0.89}, "most": {"r²SCAN": 0.49, "LAK": 0.48, "HSE06": 0.49}, "mean_by_the_atom's_neighbours,_or_for_a_hydroxyl's_H_by_its_O's": {"In2Zn (4 values)": {"r²SCAN": -0.17, "LAK": -0.15, "HSE06": -0.17}, "In2Zn2 (17 values)": {"r²SCAN": -0.08, "LAK": -0.08, "HSE06": -0.08}, "In3Zn (6 values)": {"r²SCAN": 0.01, "LAK": 0.01, "HSE06": 0.03}, "InZn3 (19 values)": {"r²SCAN": 0.06, "LAK": 0.06, "HSE06": 0.05}, "Zn4 (3 values)": {"r²SCAN": 0.35, "LAK": 0.33, "HSE06": 0.33}}}, "the Zn 2p shift of an atom drawn at random, with the hole, in eV": {"values": 14, "mean": {"r²SCAN": 0.11, "LAK": 0.11, "HSE06": 0.11}, "standard_deviation": {"r²SCAN": 0.22, "LAK": 0.22, "HSE06": 0.23}, "least": {"r²SCAN": -0.16, "LAK": -0.17, "HSE06": -0.16}, "most": {"r²SCAN": 0.66, "LAK": 0.64, "HSE06": 0.69}, "mean_by_the_atom's_neighbours,_or_for_a_hydroxyl's_H_by_its_O's": {"4 O (9 values)": {"r²SCAN": 0.07, "LAK": 0.07, "HSE06": 0.07}, "5 O (3 values)": {"r²SCAN": -0.04, "LAK": -0.02, "HSE06": -0.05}}}, "the binding energy of O 1s less In 3d's, less the same in crystalline In₂O₃, in eV": {"values": 7, "mean": {"r²SCAN": -0.01, "LAK": -0.04, "HSE06": -0.05}, "standard_deviation": {"r²SCAN": 0.06, "LAK": 0.05, "HSE06": 0.06}, "least": {"r²SCAN": -0.08, "LAK": -0.09, "HSE06": -0.14}, "most": {"r²SCAN": 0.09, "LAK": 0.04, "HSE06": 0.02}}, "the binding energy of O 1s less Zn 2p's, less the same in crystalline ZnO, in eV": {"values": 7, "mean": {"r²SCAN": -0.51, "LAK": -0.52, "HSE06": -0.48}, "standard_deviation": {"r²SCAN": 0.05, "LAK": 0.06, "HSE06": 0.07}, "least": {"r²SCAN": -0.59, "LAK": -0.62, "HSE06": -0.6}, "most": {"r²SCAN": -0.45, "LAK": -0.44, "HSE06": -0.4}}}